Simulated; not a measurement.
{"material": "Al0.83Sc0.17N with Ga on 33.3% of the cation sites, stress-free", "series": ["Wurtzites with 16 Ga on cation sites, in a cell of 48 formula units, stress-free: the host changes", "Al0.83Sc0.17N with n Ga on cation sites, in a cell of 48 formula units, stress-free: the number n changes"], "method": "Plane-wave PAW DFT in our DFT code, with static nuclei, in a neutral periodic cell of 48 formula units, Al24Ga16Sc8N48. Structures were searched with the learned potential PET-MAD, which also proposed the steps, and relaxed on r²SCAN+rVV10's forces at the k-point (¼, ¼, ¼). Values in r²SCAN, PBEsol and LDA are each relaxed again in that functional, on its own lattice, and HSE06's are single points on the r²SCAN+rVV10 structures. Energies, gaps and charges are taken on four k-points that include Γ, after a search for lower electronic states, which also tries spin in the main method, and in the others if the gap is narrow. A gap is between the last filled and the first empty level there, a defect's included. The smooth cutoff is centred at 570 eV, or 510 eV in HSE06. The cell's size and c/a are free, and it keeps its hexagonal shape. The cations are in one fixed quasi-random arrangement. Coordinations are Hoppe's effective ones, with their weighted bond lengths. The dopants' and vacancies' sites aren't searched again in the reversed state, so it can differ in energy. Uniform reversal is a climbing elastic band on which the columns of atoms along c are held in step. The atoms are otherwise free. A barrier is its top over the starting state. That top wasn't tested for a second unstable direction, so a lower way may lie beside it. The polarisation is half the charge that a reversal moves along c, by Berry phases. Those phases, and the images' and the reversed state's energies, are at (¼, ¼, ¼). The steepest slope is the field along c at which the band's own path would run downhill throughout. Nothing is relaxed in a field, so it only estimates the intrinsic coercive field. Real films switch by nuclei and moving walls, at lower fields. The free path holds no atoms, and its barrier depends on the cell's size. It was searched with PET-MAD, on which its way between the saddles rests. The other methods have only the saddle that is highest in the main one.", "known_errors": ["The checks against measurements give mean differences, for r²SCAN+rVV10 unless another method is named. Our marks were set beforehand. A value's is in brackets, and changes between compositions or stresses have to be within 50% of their size, with 80% going the right way.", "The polarisation, against the remanent one of AlScN, AlBN, AlYN, AlGdN, GaScN and ZnMgO films: 7% off on 15 values (mark 10%); the changes are 37% off; 6 of 6 go the right way. This met our marks.", "The steepest slope of a uniform reversal's energy against its polarisation, in stress-free cells, against alloy films' coercive fields: 4.0 times as large on 9 values (mark 50%). This missed our marks. In clamped AlScN it's 6 times. Films switch by nuclei and moving walls.", "That slope's relative changes, against those of coercive fields: the changes are 39% off; 12 of 14 go the right way. This met our marks.", "Barriers have no measured values. Other dopants weren't checked, nor the effects of vacancies.", "VASP's r²SCAN+rVV10 differs by 1% on 6 barriers (of 228 meV per formula unit on average).", "In undoped crystals, on 24 barriers (of 409 meV per formula unit on average), the differences from the RPA are 3% for r²SCAN+rVV10, 4% for r²SCAN, 8% for PBEsol, 4% for LDA and 2% for HSE06.", "The free path is searched twice, the second time harder, and the lower sound one is kept. ", "Our DFT code warns that the Berry phases' mesh is coarse, but 2×2×4 k-points changed 7 polarisations by 0.2% at most.", "Another quasi-random arrangement of the dopants changed 12 uniform barriers by 4% on average, and 19 meV per formula unit at most."], "starting_state": {"r²SCAN+rVV10": {"a_A": 3.198, "c_A": 5.091, "c_over_a": 1.592, "mean_u": 0.3833, "least_and_most_buckling_of_a_column_A": [0.4, 0.67], "volume_per_cation_site_A3": 22.55, "by_element": {"Al": {"coordination": 4.0, "bond_A": 1.898, "bader_charge_e": 2.5}, "Ga": {"coordination": 4.0, "bond_A": 1.953, "bader_charge_e": 1.65}, "Sc": {"coordination": 4.0, "bond_A": 2.067, "bader_charge_e": 1.89}, "N": {"coordination": 3.9, "bond_A": 1.934, "bader_charge_e": -2.11}}}, "gap_eV": {"r²SCAN+rVV10": 3.75, "HSE06": 4.55}}, "uniform_reversal": {"by the layered hexagonal structure": {"motion": "Each buckled layer flattens, and buckles the other way.", "barrier_meV_per_formula_unit": {"r²SCAN+rVV10": 249.2, "r²SCAN": 260.0, "PBEsol": 216.1, "LDA": 216.0, "HSE06": 250.4}, "polarisation_uC_per_cm2": {"r²SCAN+rVV10": 125.8, "r²SCAN": 125.6, "PBEsol": 125.4, "LDA": 127.4}, "steepest_slope_as_a_field_there_and_back_MV_per_cm": {"r²SCAN+rVV10": [28.2, 28.0], "r²SCAN": [29.2, 28.7], "PBEsol": [24.6, 24.4], "LDA": [25.0, 24.9]}, "reversed_state's_energy_meV_per_formula_unit": {"r²SCAN+rVV10": 1.9, "r²SCAN": 1.9, "PBEsol": 1.6, "LDA": 1.7}, "r²SCAN+rVV10": {"anions'_mean_travel_against_the_cations_A": 1.187, "effective_charge_of_an_anion_over_that_travel_e": -2.98, "images": {"charge_switched_uC_per_cm2": [0.0, 7.1, 17.1, 30.9, 51.2, 81.8, 126.0, 169.3, 199.9, 220.4, 234.4, 244.5, 251.7], "energy_meV_per_formula_unit": [0.0, 12.9, 49.1, 103.7, 169.1, 227.2, 249.2, 228.1, 171.1, 105.8, 51.0, 14.7, 1.9], "largest_force_left_eV_per_A": 0.05}}, "top": {"r²SCAN+rVV10": {"a_A": 3.368, "c_A": 4.363, "c_over_a": 1.295, "mean_u": 0.5001, "least_and_most_buckling_of_a_column_A": [0.0, 0.0], "volume_per_cation_site_A3": 21.43, "by_element": {"Al": {"coordination": 4.4, "bond_A": 1.958, "bader_charge_e": 2.51}, "Ga": {"coordination": 4.3, "bond_A": 1.991, "bader_charge_e": 1.71}, "Sc": {"coordination": 4.8, "bond_A": 2.103, "bader_charge_e": 1.89}, "N": {"coordination": 4.4, "bond_A": 1.989, "bader_charge_e": -2.14}}}, "gap_eV": {"r²SCAN+rVV10": 2.71, "HSE06": 3.54}}}}, "lowest_free_path_found": {"search": "PET-MAD relaxed 10 paths, towards 1 reversed state. The one that was kept, by its r²SCAN+rVV10 top, began as the route by the layered hexagonal structure, taken by single columns. It has 19 high summits in PET-MAD, of which r²SCAN+rVV10 refined 1.", "barrier_meV_per_formula_unit": {"r²SCAN+rVV10": 94.3, "r²SCAN": 90.5, "PBEsol": 89.5, "LDA": 93.8, "HSE06": 88.4}, "r²SCAN+rVV10": {"barrier_eV_per_cell": 4.53, "barrier_over_the_lowest_uniform_one": 0.38, "columns_at_the_top": {"under a fifth of the way": 14, "on their way": 1, "over four fifths of the way": 9}}, "top": {"r²SCAN+rVV10": {"a_A": 3.216, "c_A": 5.125, "c_over_a": 1.593, "mean_u": 0.479, "least_and_most_buckling_of_a_column_A": [-0.66, 0.69], "volume_per_cation_site_A3": 22.96, "by_element": {"Al": {"coordination": 3.9, "bond_A": 1.892, "bader_charge_e": 2.5}, "Ga": {"coordination": 3.9, "bond_A": 1.946, "bader_charge_e": 1.66}, "Sc": {"coordination": 4.0, "bond_A": 2.069, "bader_charge_e": 1.9}, "N": {"coordination": 3.8, "bond_A": 1.929, "bader_charge_e": -2.12}}}, "gap_eV": {"r²SCAN+rVV10": 3.25, "HSE06": 4.02}}}, "changes": {"from": "AlN with Sc on 16.7% of the cation sites, stress-free", "the barrier to uniform reversal by the layered hexagonal structure, in meV per formula unit": {"r²SCAN+rVV10": 99.8, "r²SCAN": 101.3, "PBEsol": 100.1, "LDA": 104.3, "HSE06": 103.5, "methods_agree_on_the_sign": "yes"}, "the barrier on the lowest free path found, in meV per formula unit": {"r²SCAN+rVV10": 17.5, "r²SCAN": 16.5, "PBEsol": 15.7, "LDA": 17.4, "HSE06": 14.7, "methods_agree_on_the_sign": "yes"}, "the polarisation that reverses by the layered hexagonal structure, in μC/cm²": {"r²SCAN+rVV10": 2.4, "r²SCAN": 2.1, "PBEsol": 3.1, "LDA": 3.6, "methods_agree_on_the_sign": "yes"}}, "r²SCAN+rVV10_structure_at_the_top_by_the_layered_hexagonal_structure": {"cell_A": [[10.104, 0.0, 0.0], [0.0, 11.667, 0.0], [0.0, 0.0, 8.726]], "fractional_positions": {"Al": "0.0026 0.9999 0.9665; 0.0004 0.1630 0.2193; 0.1651 0.4120 0.2174; 0.9984 0.9995 0.4743; 0.9993 0.1649 0.7219; 0.0043 0.5030 0.9727; 0.1630 0.7549 0.9692; 0.1624 0.9213 0.2163; 0.9987 0.5014 0.4679; 0.1613 0.7551 0.4718; 0.1615 0.9213 0.7242; 0.3286 0.9991 0.9682; 0.4986 0.2477 0.9761; 0.3304 0.1682 0.2138; 0.4973 0.4090 0.2193; 0.3309 0.1639 0.7285; 0.3302 0.4964 0.9735; 0.4987 0.7522 0.9659; 0.5030 0.7530 0.4761; 0.5008 0.9195 0.7231; 0.6664 0.1661 0.2200; 0.8401 0.7502 0.9680; 0.6687 0.4994 0.4699; 0.8387 0.9172 0.7233", "Ga": "0.1644 0.2483 0.9722; 0.1615 0.2481 0.4689; 0.1616 0.4103 0.7225; 0.0049 0.6701 0.2182; 0.0000 0.6674 0.7222; 0.5014 0.2473 0.4691; 0.4975 0.9232 0.2188; 0.8349 0.2512 0.9720; 0.6716 0.9976 0.4724; 0.8346 0.2493 0.4696; 0.6687 0.1639 0.7230; 0.8377 0.4179 0.7204; 0.6660 0.5012 0.9731; 0.8400 0.9197 0.2179; 0.8364 0.7507 0.4719; 0.6725 0.6706 0.7216", "Sc": "0.3313 0.9999 0.4719; 0.5047 0.4104 0.7256; 0.3304 0.6689 0.2186; 0.3290 0.4945 0.4684; 0.3303 0.6703 0.7226; 0.6687 0.9989 0.9709; 0.8349 0.4134 0.2201; 0.6680 0.6695 0.2198", "N": "0.0036 0.0034 0.2189; 0.1631 0.2464 0.2175; 0.9987 0.1609 0.4730; 0.1508 0.4113 0.4616; 0.0000 0.0029 0.7221; 0.1647 0.2440 0.7237; 0.9982 0.1626 0.9683; 0.1646 0.4169 0.9785; 0.0110 0.5051 0.2188; 0.1605 0.7626 0.2165; 0.0037 0.6649 0.4715; 0.1535 0.9143 0.4713; 0.0030 0.5004 0.7217; 0.1571 0.7612 0.7245; 0.0032 0.6660 0.9690; 0.1650 0.9193 0.9693; 0.3272 0.0038 0.2140; 0.4975 0.2451 0.2126; 0.3320 0.1753 0.4707; 0.5106 0.4116 0.4675; 0.3291 0.9998 0.7261; 0.4979 0.2349 0.7322; 0.3337 0.1642 0.9717; 0.4965 0.4142 0.9768; 0.3322 0.4867 0.2170; 0.4990 0.7623 0.2191; 0.3311 0.6780 0.4715; 0.5086 0.9131 0.4809; 0.3248 0.4929 0.7258; 0.5086 0.7569 0.7229; 0.3315 0.6657 0.9706; 0.4874 0.9138 0.9610; 0.6685 0.0013 0.2225; 0.8358 0.2368 0.2224; 0.6667 0.1652 0.4631; 0.8350 0.4206 0.4713; 0.6710 0.9971 0.7214; 0.8359 0.2489 0.7192; 0.6658 0.1759 0.9806; 0.8390 0.4206 0.9689; 0.6541 0.4931 0.2264; 0.8439 0.7562 0.2131; 0.6653 0.6661 0.4723; 0.8389 0.9171 0.4785; 0.6763 0.5053 0.7165; 0.8369 0.7541 0.7265; 0.6676 0.6717 0.9690; 0.8477 0.9120 0.9625"}}, "run_times": ["one route's r²SCAN+rVV10 relaxations and elastic bands in our DFT code, with starts and steps from PET-MAD (96 atoms): 732 s on 8 vCPUs (AMD EPYC).", "a search for paths with PET-MAD, and its r²SCAN+rVV10 saddles in our DFT code, 2 runs (96 atoms): 3,079 to 5,788 s each on 16 vCPUs (AMD EPYC).", "r²SCAN+rVV10 single points in our DFT code, with a search for lower electronic states and Bader charges (96 atoms): 435 s on 16 vCPUs (AMD EPYC).", "the phases, bands and saddle relaxed again in r²SCAN, in our DFT code, with steps from PET-MAD (96 atoms): 506 s on 8 vCPUs (AMD EPYC).", "r²SCAN single points in our DFT code, with a search for lower electronic states (96 atoms): 337 s on 16 vCPUs (Intel Xeon).", "the phases, bands and saddle relaxed again in PBEsol, in our DFT code, with steps from PET-MAD (96 atoms): 516 s on 8 vCPUs (AMD EPYC).", "PBEsol single points in our DFT code, with a search for lower electronic states (96 atoms): 57 s on 16 vCPUs (AMD EPYC).", "the phases, bands and saddle relaxed again in LDA, in our DFT code, with steps from PET-MAD (96 atoms): 426 s on 8 vCPUs (AMD EPYC).", "LDA single points in our DFT code, with a search for lower electronic states (96 atoms): 54 s on 16 vCPUs (AMD EPYC).", "HSE06 single points in our DFT code, with a search for lower electronic states (96 atoms): 54 s on one H200.", "r²SCAN+rVV10 single points in our DFT code, with a search for lower electronic states and Berry phases (96 atoms): 379 s on 16 vCPUs (Intel Xeon).", "r²SCAN single points in our DFT code, with a search for lower electronic states and Berry phases (96 atoms): 296 s on 16 vCPUs (AMD EPYC).", "PBEsol single points in our DFT code, with a search for lower electronic states and Berry phases (96 atoms): 102 s on 16 vCPUs (AMD EPYC).", "LDA single points in our DFT code, with a search for lower electronic states and Berry phases (96 atoms): 76 s on 16 vCPUs (AMD EPYC)."]}